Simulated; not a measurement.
{"formula": "Mg4In15Sn", "space_group": "P4/mmm", "property": "electric field gradients and quadrupole couplings", "method": {"name": "r²SCAN", "program": "dft", "known_error": "In our tests on 74 crystals, 83 quadrupole couplings of various elements lay typically 10% from the measured ones, and within 25% four times in five, though small ones can be far off."}, "notes": ["Spin–orbit coupling is left out, which can move the gradients at and beside In and Sn. In our tests it moved some heavy elements' by next to nothing, and Bi's in Bi₂Se₃ by over half."], "caution": "Some of these results are doubtful; see the notes after them.", "structure": {"cell": {"a": 4.593, "c": 23.488}, "sites": [["Mg", "2g", 0, 0, 0.2059], ["Mg", "2g", 0, 0, 0.4019], ["In", "1c", 0.5, 0.5, 0], ["In", "2e", 0, 0.5, 0.5], ["In", "2h", 0.5, 0.5, 0.2053], ["In", "2h", 0.5, 0.5, 0.4018], ["In", "4i", 0, 0.5, 0.1065], ["In", "4i", 0, 0.5, 0.3038], ["Sn", "1a", 0, 0, 0]], "relaxed_in": "r²SCAN", "starting_structure": "a calculated one from the Alexandria database"}, "values": {"sites": null}, "ground_state": {"method": "r²SCAN", "program": "dft", "energy_above_hull_meV_per_atom": 33, "magnetic_order": "none"}, "notes_on_the_results": {"notes": ["The gradients are for atoms at rest. Vzz is the tensor's principal value of largest size, in 10²¹ V/m², and η its asymmetry. C_Q is the size of eQVzz/h, for ¹¹⁵In, which has spin 9/2 and Q = +772 mb (Stone, IAEA, INDC(NDS)-0833, 2021). A site's number counts its element's sites in the structure's order. None is given as a value, since a gradient at In didn't settle.", "The gradient at In1 didn't settle, since its Vzz of about +2.30 changes by 0.80 on a coarser mesh of k-points.", "At In2, Vzz = +3.11 at right angles to c and η = 0.03, so ¹¹⁵In has C_Q = 58.1 MHz and its highest NQR line at 9.68 MHz.", "At In3, Vzz = +4.34 along c and η = 0, so ¹¹⁵In has C_Q = 81.0 MHz and its highest NQR line at 13.5 MHz.", "At In4, Vzz = +3.66 along c and η = 0, so ¹¹⁵In has C_Q = 68.4 MHz and its highest NQR line at 11.4 MHz.", "At In5, Vzz = −1.78 at right angles to c and η = 0.50, so ¹¹⁵In has C_Q = 33.3 MHz and its highest NQR line at 5.43 MHz. A coarser mesh of k-points changes it by 15%.", "At In6, Vzz = +3.03 at right angles to c and η = 0.02, so ¹¹⁵In has C_Q = 56.5 MHz and its highest NQR line at 9.42 MHz. A coarser mesh of k-points changes it by 7%.", "By Löwdin's projections, In2's p orbital along the axis of Vzz holds 0.60 electrons, and the two across it 0.76 each on average; In3's p orbital along the axis of Vzz holds 0.59 electrons, and the two across it 0.77 each on average; In4's p orbital along the axis of Vzz holds 0.60 electrons, and the two across it 0.77 each on average. These counts move charge from anions to cations, so they compare only between sites with like neighbours, and to about 0.03 electron. In our tests an imbalance of under 0.2 electron followed the gradient poorly.", "Vzz at other sites: Mg1 +0.02, Mg2 +0.03, Sn +4.11.", "At another element's site that isn't called unsure, a coarser mesh of k-points may change the gradient by up to a quarter, or by 0.04 × 10²¹ V/m² where it is small."]}, "run_times": {"this_property": ["r²SCAN single point with electric field gradients, 2 runs (20 atoms): 15 s (256 k-points) and 28 s (392 k-points) on 16 vCPUs (AMD EPYC).", "r²SCAN single point (20 atoms, 400 k-points): 37 s on 16 vCPUs (AMD EPYC).", "Together these used 21 vCPU-minutes."]}}